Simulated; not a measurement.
{"series": "On the (111) face of a fluorite difluoride, a metal atom takes 2 OCH₃ in exchange for the surface's halide", "what_changes": "the compound", "about": "These values are gathered from the members' own records, and the series may have further members that aren't given here. A pair of members is compared in the methods that have both. The methods disagree on it if two put it in opposite orders, each by more than any stated margin, and it's otherwise too close to tell if one is within that margin. Signs are counted likewise. A percentage is null where the mean size is within the margin. Agreement between methods doesn't show that they're right.", "quantities": [{"quantity": "the energy to take up the last ligand from its acid, in eV", "methods_and_checks": ["A model of a step in thermal atomic layer etching. Materials and reagents are varied systematically, so this pair needn't be a known or workable etch. Each value is the energy of its equation's right side less the left, so a large positive one is a very unfavourable step. What isn't in square brackets is a gas. Each gas is the one written molecule, though some would condense or form dimers, as those of Al and Ga do strongly. Plane-wave PAW DFT, with no zero-point terms. Learned potentials proposed the structures, r²SCAN+rVV10 converged them, and any other method is a single point on those. RPBE has no dispersion term, so can put a state that dispersion binds, as it does a large adsorbed molecule, far too high. This sort missed our check against the temperatures at which chlorosilanes and TiCl₄ begin to etch fluoride powders, which tests only an order. Over 17 cases, the energy of an atom's whole removal from one flat face in r²SCAN+rVV10 put 28 of 38 like pairs (74%) in the measured order, where the mark was 75% and chance gives 50%. Those cases rest on seven slabs, and no other ligand or sort of surface was tested. With two or more ligands on the atom, one search alone can miss a far lower form. "], "members": [{"member": "BaF₂", "note": "[Ba with 1 OCH₃] + CH₃OH → [Ba with 2 OCH₃] + HF.", "r²SCAN+rVV10": 0.88, "HSE06-D3(BJ)": 0.81, "rev-vdW-DF2": 0.85, "RPBE": 1.09, "ωB97M-V": 0.88}, {"member": "CaF₂", "note": "[Ca with 1 OCH₃] + CH₃OH → [Ca with 2 OCH₃] + HF.", "r²SCAN+rVV10": 0.81, "HSE06-D3(BJ)": 0.7, "rev-vdW-DF2": 0.75, "RPBE": 0.93, "ωB97M-V": 0.78}, {"member": "CdF₂", "note": "[Cd with 1 OCH₃] + CH₃OH → [Cd with 2 OCH₃] + HF. By a learned potential, the surface with 2 OCH₃ on its Cd atom and 2 F fewer is metastable by about 0.8 eV.", "r²SCAN+rVV10": 0.33, "HSE06-D3(BJ)": 0.27, "rev-vdW-DF2": 0.23, "RPBE": 0.49, "ωB97M-V": 0.33}, {"member": "PbF₂", "note": "[Pb with 1 OCH₃] + CH₃OH → [Pb with 2 OCH₃] + HF. With 1 OCH₃, 1 of the surface's own F has gone to a new site, and that state's energy includes this, on which the methods can differ much. With 2 OCH₃, 1 of the surface's own F has gone to a new site, and that state's energy includes this, on which the methods can differ much. With a first anionic ligand this site rebuilds locally, which in three cases gained only 0.1 to 0.2 eV in r²SCAN+rVV10. The other methods probably differ mostly over that, and not over the exchange. The vacancy rebuilds likewise. The whole face can rebuild to a lower form. Its own record lists a doubt.", "r²SCAN+rVV10": 0.66, "HSE06-D3(BJ)": 0.57, "rev-vdW-DF2": 0.6, "RPBE": 0.81, "ωB97M-V": 0.66}, {"member": "SrF₂", "note": "[Sr with 1 OCH₃] + CH₃OH → [Sr with 2 OCH₃] + HF.", "r²SCAN+rVV10": 0.87, "HSE06-D3(BJ)": 0.8, "rev-vdW-DF2": 0.84, "RPBE": 1.08, "ωB97M-V": 0.87}], "agreement": {"margin": 0.03, "all methods but RPBE": {"on_each_member's_sign": {"agree": 5, "disagree": 0}, "on_each_pair's_order": {"agree": 9, "disagree": 0, "too_close_to_tell": 1}}, "all methods": {"on_each_member's_sign": {"agree": 5, "disagree": 0}, "on_each_pair's_order": {"agree": 9, "disagree": 0, "too_close_to_tell": 1}}, "HSE06-D3(BJ) against r²SCAN+rVV10": {"on_each_member's_sign": {"agree": 5, "disagree": 0}, "on_each_pair's_order": {"agree": 9, "disagree": 0, "too_close_to_tell": 1}, "mean_difference": -0.08, "mean_absolute_difference_as_percent_of_the_mean_size": 11.3, "mean_absolute_difference_in_changes_between_members_as_percent_of_their_mean_size": 9.2}, "rev-vdW-DF2 against r²SCAN+rVV10": {"on_each_member's_sign": {"agree": 5, "disagree": 0}, "on_each_pair's_order": {"agree": 9, "disagree": 0, "too_close_to_tell": 1}, "mean_difference": -0.056, "mean_absolute_difference_as_percent_of_the_mean_size": 7.9, "mean_absolute_difference_in_changes_between_members_as_percent_of_their_mean_size": 13.0}, "ωB97M-V against r²SCAN+rVV10": {"on_each_member's_sign": {"agree": 5, "disagree": 0}, "on_each_pair's_order": {"agree": 9, "disagree": 0, "too_close_to_tell": 1}, "mean_difference": -0.006, "mean_absolute_difference_as_percent_of_the_mean_size": 0.8, "mean_absolute_difference_in_changes_between_members_as_percent_of_their_mean_size": 4.6}, "RPBE against r²SCAN+rVV10": {"on_each_member's_sign": {"agree": 5, "disagree": 0}, "on_each_pair's_order": {"agree": 9, "disagree": 0, "too_close_to_tell": 1}, "mean_difference": 0.17, "mean_absolute_difference_as_percent_of_the_mean_size": 23.9, "mean_absolute_difference_in_changes_between_members_as_percent_of_their_mean_size": 18.3}}}, {"quantity": "the energy for the atom to leave with its ligands, in eV", "methods_and_checks": ["A model of a step in thermal atomic layer etching. Materials and reagents are varied systematically, so this pair needn't be a known or workable etch. Each value is the energy of its equation's right side less the left, so a large positive one is a very unfavourable step. What isn't in square brackets is a gas. Each gas is the one written molecule, though some would condense or form dimers, as those of Al and Ga do strongly. Plane-wave PAW DFT, with no zero-point terms. Learned potentials proposed the structures, r²SCAN+rVV10 converged them, and any other method is a single point on those. RPBE has no dispersion term, so can put a state that dispersion binds, as it does a large adsorbed molecule, far too high. This sort missed our check against the temperatures at which chlorosilanes and TiCl₄ begin to etch fluoride powders, which tests only an order. Over 17 cases, the energy of an atom's whole removal from one flat face in r²SCAN+rVV10 put 28 of 38 like pairs (74%) in the measured order, where the mark was 75% and chance gives 50%. Those cases rest on seven slabs, and no other ligand or sort of surface was tested. With two or more ligands on the atom, one search alone can miss a far lower form. "], "members": [{"member": "BaF₂", "note": "[Ba with 2 OCH₃] → [vacancy] + Ba(OCH₃)₂.", "r²SCAN+rVV10": 5.72, "HSE06-D3(BJ)": 5.7, "rev-vdW-DF2": 5.25, "RPBE": 3.73, "ωB97M-V": 5.91}, {"member": "CaF₂", "note": "[Ca with 2 OCH₃] → [vacancy] + Ca(OCH₃)₂.", "r²SCAN+rVV10": 6.26, "HSE06-D3(BJ)": 6.32, "rev-vdW-DF2": 5.72, "RPBE": 4.3, "ωB97M-V": 6.39}, {"member": "CdF₂", "note": "[Cd with 2 OCH₃] → [vacancy] + Cd(OCH₃)₂. By a learned potential, the surface with 2 OCH₃ on its Cd atom and 2 F fewer is metastable by about 0.8 eV.", "r²SCAN+rVV10": 4.98, "HSE06-D3(BJ)": 4.51, "rev-vdW-DF2": 4.1, "RPBE": 2.37, "ωB97M-V": 4.99}, {"member": "PbF₂", "note": "[Pb with 2 OCH₃] → [vacancy] + Pb(OCH₃)₂. With 2 OCH₃, 1 of the surface's own F has gone to a new site, and that state's energy includes this, on which the methods can differ much. With a first anionic ligand this site rebuilds locally, which in three cases gained only 0.1 to 0.2 eV in r²SCAN+rVV10. The other methods probably differ mostly over that, and not over the exchange. The vacancy rebuilds likewise. The whole face can rebuild to a lower form. Its own record lists a doubt.", "r²SCAN+rVV10": 2.66, "HSE06-D3(BJ)": 2.75, "rev-vdW-DF2": 2.55, "RPBE": 1.33, "ωB97M-V": 2.71}, {"member": "SrF₂", "note": "[Sr with 2 OCH₃] → [vacancy] + Sr(OCH₃)₂.", "r²SCAN+rVV10": 6.44, "HSE06-D3(BJ)": 6.42, "rev-vdW-DF2": 5.91, "RPBE": 4.42, "ωB97M-V": 6.53}], "agreement": {"margin": 0.03, "all methods but RPBE": {"on_each_member's_sign": {"agree": 5, "disagree": 0}, "on_each_pair's_order": {"agree": 10, "disagree": 0}}, "all methods": {"on_each_member's_sign": {"agree": 5, "disagree": 0}, "on_each_pair's_order": {"agree": 10, "disagree": 0}}, "HSE06-D3(BJ) against r²SCAN+rVV10": {"on_each_member's_sign": {"agree": 5, "disagree": 0}, "on_each_pair's_order": {"agree": 10, "disagree": 0}, "mean_difference": -0.072, "mean_absolute_difference_as_percent_of_the_mean_size": 2.5, "mean_absolute_difference_in_changes_between_members_as_percent_of_their_mean_size": 13.6}, "rev-vdW-DF2 against r²SCAN+rVV10": {"on_each_member's_sign": {"agree": 5, "disagree": 0}, "on_each_pair's_order": {"agree": 10, "disagree": 0}, "mean_difference": -0.506, "mean_absolute_difference_as_percent_of_the_mean_size": 9.7, "mean_absolute_difference_in_changes_between_members_as_percent_of_their_mean_size": 18.2}, "ωB97M-V against r²SCAN+rVV10": {"on_each_member's_sign": {"agree": 5, "disagree": 0}, "on_each_pair's_order": {"agree": 10, "disagree": 0}, "mean_difference": 0.094, "mean_absolute_difference_as_percent_of_the_mean_size": 1.8, "mean_absolute_difference_in_changes_between_members_as_percent_of_their_mean_size": 5.0}, "RPBE against r²SCAN+rVV10": {"on_each_member's_sign": {"agree": 5, "disagree": 0}, "on_each_pair's_order": {"agree": 10, "disagree": 0}, "mean_difference": -1.98, "mean_absolute_difference_as_percent_of_the_mean_size": 38.0, "mean_absolute_difference_in_changes_between_members_as_percent_of_their_mean_size": 29.6}}}, {"quantity": "the energy of the whole removal from this site, in eV", "methods_and_checks": ["A model of a step in thermal atomic layer etching. Materials and reagents are varied systematically, so this pair needn't be a known or workable etch. Each value is the energy of its equation's right side less the left, so a large positive one is a very unfavourable step. What isn't in square brackets is a gas. Each gas is the one written molecule, though some would condense or form dimers, as those of Al and Ga do strongly. Plane-wave PAW DFT, with no zero-point terms. Learned potentials proposed the structures, r²SCAN+rVV10 converged them, and any other method is a single point on those. RPBE has no dispersion term, so can put a state that dispersion binds, as it does a large adsorbed molecule, far too high. This sort missed our check against the temperatures at which chlorosilanes and TiCl₄ begin to etch fluoride powders, which tests only an order. Over 17 cases, the energy of an atom's whole removal from one flat face in r²SCAN+rVV10 put 28 of 38 like pairs (74%) in the measured order, where the mark was 75% and chance gives 50%. Those cases rest on seven slabs, and no other ligand or sort of surface was tested. With two or more ligands on the atom, one search alone can miss a far lower form. "], "members": [{"member": "BaF₂", "note": "[surface] + 2 CH₃OH → [vacancy] + Ba(OCH₃)₂ + 2 HF.", "r²SCAN+rVV10": 7.51, "HSE06-D3(BJ)": 7.31, "rev-vdW-DF2": 6.96, "RPBE": 5.84, "ωB97M-V": 7.7}, {"member": "CaF₂", "note": "[surface] + 2 CH₃OH → [vacancy] + Ca(OCH₃)₂ + 2 HF.", "r²SCAN+rVV10": 7.88, "HSE06-D3(BJ)": 7.72, "rev-vdW-DF2": 7.22, "RPBE": 6.12, "ωB97M-V": 7.97}, {"member": "CdF₂", "note": "[surface] + 2 CH₃OH → [vacancy] + Cd(OCH₃)₂ + 2 HF.", "r²SCAN+rVV10": 5.62, "HSE06-D3(BJ)": 5.03, "rev-vdW-DF2": 4.53, "RPBE": 3.3, "ωB97M-V": 5.63}, {"member": "PbF₂", "note": "[surface] + 2 CH₃OH → [vacancy] + Pb(OCH₃)₂ + 2 HF. With a first anionic ligand this site rebuilds locally, which in three cases gained only 0.1 to 0.2 eV in r²SCAN+rVV10. The other methods probably differ mostly over that, and not over the exchange. The vacancy rebuilds likewise. The whole face can rebuild to a lower form. Its own record lists a doubt.", "r²SCAN+rVV10": 3.84, "HSE06-D3(BJ)": 4.17, "rev-vdW-DF2": 4.24, "RPBE": 4.04, "ωB97M-V": 3.94}, {"member": "SrF₂", "note": "[surface] + 2 CH₃OH → [vacancy] + Sr(OCH₃)₂ + 2 HF.", "r²SCAN+rVV10": 8.21, "HSE06-D3(BJ)": 8.01, "rev-vdW-DF2": 7.6, "RPBE": 6.51, "ωB97M-V": 8.28}], "agreement": {"margin": 0.03, "all methods but RPBE": {"on_each_member's_sign": {"agree": 5, "disagree": 0}, "on_each_pair's_order": {"agree": 10, "disagree": 0}}, "all methods": {"on_each_member's_sign": {"agree": 5, "disagree": 0}, "on_each_pair's_order": {"agree": 9, "disagree": 1}}, "HSE06-D3(BJ) against r²SCAN+rVV10": {"on_each_member's_sign": {"agree": 5, "disagree": 0}, "on_each_pair's_order": {"agree": 10, "disagree": 0}, "mean_difference": -0.164, "mean_absolute_difference_as_percent_of_the_mean_size": 4.5, "mean_absolute_difference_in_changes_between_members_as_percent_of_their_mean_size": 17.1}, "rev-vdW-DF2 against r²SCAN+rVV10": {"on_each_member's_sign": {"agree": 5, "disagree": 0}, "on_each_pair's_order": {"agree": 10, "disagree": 0}, "mean_difference": -0.502, "mean_absolute_difference_as_percent_of_the_mean_size": 10.0, "mean_absolute_difference_in_changes_between_members_as_percent_of_their_mean_size": 28.1}, "ωB97M-V against r²SCAN+rVV10": {"on_each_member's_sign": {"agree": 5, "disagree": 0}, "on_each_pair's_order": {"agree": 10, "disagree": 0}, "mean_difference": 0.092, "mean_absolute_difference_as_percent_of_the_mean_size": 1.4, "mean_absolute_difference_in_changes_between_members_as_percent_of_their_mean_size": 3.5}, "RPBE against r²SCAN+rVV10": {"on_each_member's_sign": {"agree": 5, "disagree": 0}, "on_each_pair's_order": {"agree": 9, "disagree": 1}, "mean_difference": -1.45, "mean_absolute_difference_as_percent_of_the_mean_size": 23.1, "mean_absolute_difference_in_changes_between_members_as_percent_of_their_mean_size": 46.6}}}, {"quantity": "the energy of the whole removal from the bulk crystal, in eV", "methods_and_checks": ["A model of a step in thermal atomic layer etching. Materials and reagents are varied systematically, so this pair needn't be a known or workable etch. Each value is the energy of its equation's right side less the left, so a large positive one is a very unfavourable step. What isn't in square brackets is a gas. Each gas is the one written molecule, though some would condense or form dimers, as those of Al and Ga do strongly. Plane-wave PAW DFT, with no zero-point terms. Learned potentials proposed the structures, r²SCAN+rVV10 converged them, and any other method is a single point on those. RPBE has no dispersion term, so can put a state that dispersion binds, as it does a large adsorbed molecule, far too high. This sort missed our check against the temperatures at which chlorosilanes and TiCl₄ begin to etch fluoride powders, which tests only an order. Over 17 cases, the energy of an atom's whole removal from one flat face in r²SCAN+rVV10 put 28 of 38 like pairs (74%) in the measured order, where the mark was 75% and chance gives 50%. Those cases rest on seven slabs, and no other ligand or sort of surface was tested. With two or more ligands on the atom, one search alone can miss a far lower form. "], "members": [{"member": "BaF₂", "note": "[Ba's share of the crystal] + 2 CH₃OH → Ba(OCH₃)₂ + 2 HF.", "r²SCAN+rVV10": 5.56, "HSE06-D3(BJ)": 5.47, "rev-vdW-DF2": 5.15, "RPBE": 4.33, "ωB97M-V": 5.65}, {"member": "CaF₂", "note": "[Ca's share of the crystal] + 2 CH₃OH → Ca(OCH₃)₂ + 2 HF.", "r²SCAN+rVV10": 5.95, "HSE06-D3(BJ)": 5.84, "rev-vdW-DF2": 5.42, "RPBE": 4.57, "ωB97M-V": 5.91}, {"member": "CdF₂", "note": "[Cd's share of the crystal] + 2 CH₃OH → Cd(OCH₃)₂ + 2 HF.", "r²SCAN+rVV10": 4.14, "HSE06-D3(BJ)": 3.76, "rev-vdW-DF2": 3.28, "RPBE": 2.39, "ωB97M-V": 4.11}, {"member": "PbF₂", "note": "[Pb's share of the crystal] + 2 CH₃OH → Pb(OCH₃)₂ + 2 HF. Its own record lists a doubt.", "r²SCAN+rVV10": 3.57, "HSE06-D3(BJ)": 3.43, "rev-vdW-DF2": 3.22, "RPBE": 2.51, "ωB97M-V": 3.56}, {"member": "SrF₂", "note": "[Sr's share of the crystal] + 2 CH₃OH → Sr(OCH₃)₂ + 2 HF.", "r²SCAN+rVV10": 6.06, "HSE06-D3(BJ)": 5.94, "rev-vdW-DF2": 5.58, "RPBE": 4.75, "ωB97M-V": 6.04}], "agreement": {"margin": 0.03, "all methods but RPBE": {"on_each_member's_sign": {"agree": 5, "disagree": 0}, "on_each_pair's_order": {"agree": 10, "disagree": 0}}, "all methods": {"on_each_member's_sign": {"agree": 5, "disagree": 0}, "on_each_pair's_order": {"agree": 9, "disagree": 1}}, "HSE06-D3(BJ) against r²SCAN+rVV10": {"on_each_member's_sign": {"agree": 5, "disagree": 0}, "on_each_pair's_order": {"agree": 10, "disagree": 0}, "mean_difference": -0.168, "mean_absolute_difference_as_percent_of_the_mean_size": 3.3, "mean_absolute_difference_in_changes_between_members_as_percent_of_their_mean_size": 9.0}, "rev-vdW-DF2 against r²SCAN+rVV10": {"on_each_member's_sign": {"agree": 5, "disagree": 0}, "on_each_pair's_order": {"agree": 10, "disagree": 0}, "mean_difference": -0.526, "mean_absolute_difference_as_percent_of_the_mean_size": 10.4, "mean_absolute_difference_in_changes_between_members_as_percent_of_their_mean_size": 16.8}, "ωB97M-V against r²SCAN+rVV10": {"on_each_member's_sign": {"agree": 5, "disagree": 0}, "on_each_pair's_order": {"agree": 10, "disagree": 0}, "mean_difference": -0.002, "mean_absolute_difference_as_percent_of_the_mean_size": 0.8, "mean_absolute_difference_in_changes_between_members_as_percent_of_their_mean_size": 4.1}, "RPBE against r²SCAN+rVV10": {"on_each_member's_sign": {"agree": 5, "disagree": 0}, "on_each_pair's_order": {"agree": 9, "disagree": 1}, "mean_difference": -1.35, "mean_absolute_difference_as_percent_of_the_mean_size": 26.6, "mean_absolute_difference_in_changes_between_members_as_percent_of_their_mean_size": 22.5}}}, {"quantity": "the energy to take up the last ligand from another reagent, in eV", "methods_and_checks": ["A model of a step in thermal atomic layer etching. Materials and reagents are varied systematically, so this pair needn't be a known or workable etch. Each value is the energy of its equation's right side less the left, so a large positive one is a very unfavourable step. What isn't in square brackets is a gas. Each gas is the one written molecule, though some would condense or form dimers, as those of Al and Ga do strongly. Plane-wave PAW DFT, with no zero-point terms. Learned potentials proposed the structures, r²SCAN+rVV10 converged them, and any other method is a single point on those. RPBE has no dispersion term, so can put a state that dispersion binds, as it does a large adsorbed molecule, far too high. This sort missed our check against the temperatures at which chlorosilanes and TiCl₄ begin to etch fluoride powders, which tests only an order. Over 17 cases, the energy of an atom's whole removal from one flat face in r²SCAN+rVV10 put 28 of 38 like pairs (74%) in the measured order, where the mark was 75% and chance gives 50%. Those cases rest on seven slabs, and no other ligand or sort of surface was tested. With two or more ligands on the atom, one search alone can miss a far lower form. "], "members": [{"member": "BaF₂", "note": "[Ba with 1 OCH₃] + Si(CH₃)₃(OCH₃) → [Ba with 2 OCH₃] + SiF(CH₃)₃.", "r²SCAN+rVV10": 0.33, "HSE06-D3(BJ)": 0.3, "rev-vdW-DF2": 0.35, "RPBE": 0.47, "ωB97M-V": 0.36}, {"member": "CaF₂", "note": "[Ca with 1 OCH₃] + Si(CH₃)₃(OCH₃) → [Ca with 2 OCH₃] + SiF(CH₃)₃.", "r²SCAN+rVV10": 0.26, "HSE06-D3(BJ)": 0.19, "rev-vdW-DF2": 0.24, "RPBE": 0.31, "ωB97M-V": 0.27}, {"member": "CdF₂", "note": "[Cd with 1 OCH₃] + Si(CH₃)₃(OCH₃) → [Cd with 2 OCH₃] + SiF(CH₃)₃. By a learned potential, the surface with 2 OCH₃ on its Cd atom and 2 F fewer is metastable by about 0.8 eV.", "r²SCAN+rVV10": -0.21, "HSE06-D3(BJ)": -0.24, "rev-vdW-DF2": -0.27, "RPBE": -0.12, "ωB97M-V": -0.19}, {"member": "PbF₂", "note": "[Pb with 1 OCH₃] + Si(CH₃)₃(OCH₃) → [Pb with 2 OCH₃] + SiF(CH₃)₃. With 1 OCH₃, 1 of the surface's own F has gone to a new site, and that state's energy includes this, on which the methods can differ much. With 2 OCH₃, 1 of the surface's own F has gone to a new site, and that state's energy includes this, on which the methods can differ much. With a first anionic ligand this site rebuilds locally, which in three cases gained only 0.1 to 0.2 eV in r²SCAN+rVV10. The other methods probably differ mostly over that, and not over the exchange. The vacancy rebuilds likewise. The whole face can rebuild to a lower form. Its own record lists a doubt.", "r²SCAN+rVV10": 0.12, "HSE06-D3(BJ)": 0.06, "rev-vdW-DF2": 0.1, "RPBE": 0.19, "ωB97M-V": 0.14}, {"member": "SrF₂", "note": "[Sr with 1 OCH₃] + Si(CH₃)₃(OCH₃) → [Sr with 2 OCH₃] + SiF(CH₃)₃.", "r²SCAN+rVV10": 0.33, "HSE06-D3(BJ)": 0.29, "rev-vdW-DF2": 0.34, "RPBE": 0.47, "ωB97M-V": 0.35}], "agreement": {"margin": 0.03, "all methods but RPBE": {"on_each_member's_sign": {"agree": 5, "disagree": 0}, "on_each_pair's_order": {"agree": 9, "disagree": 0, "too_close_to_tell": 1}}, "all methods": {"on_each_member's_sign": {"agree": 5, "disagree": 0}, "on_each_pair's_order": {"agree": 9, "disagree": 0, "too_close_to_tell": 1}}, "HSE06-D3(BJ) against r²SCAN+rVV10": {"on_each_member's_sign": {"agree": 5, "disagree": 0}, "on_each_pair's_order": {"agree": 9, "disagree": 0, "too_close_to_tell": 1}, "mean_difference": -0.046, "mean_absolute_difference_as_percent_of_the_mean_size": 18.4, "mean_absolute_difference_in_changes_between_members_as_percent_of_their_mean_size": 8.5}, "rev-vdW-DF2 against r²SCAN+rVV10": {"on_each_member's_sign": {"agree": 5, "disagree": 0}, "on_each_pair's_order": {"agree": 9, "disagree": 0, "too_close_to_tell": 1}, "mean_difference": -0.014, "mean_absolute_difference_as_percent_of_the_mean_size": 10.4, "mean_absolute_difference_in_changes_between_members_as_percent_of_their_mean_size": 14.7}, "ωB97M-V against r²SCAN+rVV10": {"on_each_member's_sign": {"agree": 5, "disagree": 0}, "on_each_pair's_order": {"agree": 9, "disagree": 0, "too_close_to_tell": 1}, "mean_difference": 0.02, "mean_absolute_difference_as_percent_of_the_mean_size": 8.0, "mean_absolute_difference_in_changes_between_members_as_percent_of_their_mean_size": 3.1}, "RPBE against r²SCAN+rVV10": {"on_each_member's_sign": {"agree": 5, "disagree": 0}, "on_each_pair's_order": {"agree": 9, "disagree": 0, "too_close_to_tell": 1}, "mean_difference": 0.098, "mean_absolute_difference_as_percent_of_the_mean_size": 39.2, "mean_absolute_difference_in_changes_between_members_as_percent_of_their_mean_size": 19.4}}}, {"quantity": "the energy of the whole removal from this site by that reagent, in eV", "methods_and_checks": ["A model of a step in thermal atomic layer etching. Materials and reagents are varied systematically, so this pair needn't be a known or workable etch. Each value is the energy of its equation's right side less the left, so a large positive one is a very unfavourable step. What isn't in square brackets is a gas. Each gas is the one written molecule, though some would condense or form dimers, as those of Al and Ga do strongly. Plane-wave PAW DFT, with no zero-point terms. Learned potentials proposed the structures, r²SCAN+rVV10 converged them, and any other method is a single point on those. RPBE has no dispersion term, so can put a state that dispersion binds, as it does a large adsorbed molecule, far too high. This sort missed our check against the temperatures at which chlorosilanes and TiCl₄ begin to etch fluoride powders, which tests only an order. Over 17 cases, the energy of an atom's whole removal from one flat face in r²SCAN+rVV10 put 28 of 38 like pairs (74%) in the measured order, where the mark was 75% and chance gives 50%. Those cases rest on seven slabs, and no other ligand or sort of surface was tested. With two or more ligands on the atom, one search alone can miss a far lower form. "], "members": [{"member": "BaF₂", "note": "[surface] + 2 Si(CH₃)₃(OCH₃) → [vacancy] + Ba(OCH₃)₂ + 2 SiF(CH₃)₃.", "r²SCAN+rVV10": 6.42, "HSE06-D3(BJ)": 6.3, "rev-vdW-DF2": 5.96, "RPBE": 4.61, "ωB97M-V": 6.66}, {"member": "CaF₂", "note": "[surface] + 2 Si(CH₃)₃(OCH₃) → [vacancy] + Ca(OCH₃)₂ + 2 SiF(CH₃)₃.", "r²SCAN+rVV10": 6.79, "HSE06-D3(BJ)": 6.71, "rev-vdW-DF2": 6.21, "RPBE": 4.89, "ωB97M-V": 6.94}, {"member": "CdF₂", "note": "[surface] + 2 Si(CH₃)₃(OCH₃) → [vacancy] + Cd(OCH₃)₂ + 2 SiF(CH₃)₃.", "r²SCAN+rVV10": 4.52, "HSE06-D3(BJ)": 4.01, "rev-vdW-DF2": 3.52, "RPBE": 2.07, "ωB97M-V": 4.59}, {"member": "PbF₂", "note": "[surface] + 2 Si(CH₃)₃(OCH₃) → [vacancy] + Pb(OCH₃)₂ + 2 SiF(CH₃)₃. With a first anionic ligand this site rebuilds locally, which in three cases gained only 0.1 to 0.2 eV in r²SCAN+rVV10. The other methods probably differ mostly over that, and not over the exchange. The vacancy rebuilds likewise. The whole face can rebuild to a lower form. Its own record lists a doubt.", "r²SCAN+rVV10": 2.74, "HSE06-D3(BJ)": 3.15, "rev-vdW-DF2": 3.24, "RPBE": 2.81, "ωB97M-V": 2.9}, {"member": "SrF₂", "note": "[surface] + 2 Si(CH₃)₃(OCH₃) → [vacancy] + Sr(OCH₃)₂ + 2 SiF(CH₃)₃.", "r²SCAN+rVV10": 7.12, "HSE06-D3(BJ)": 6.99, "rev-vdW-DF2": 6.6, "RPBE": 5.28, "ωB97M-V": 7.25}], "agreement": {"margin": 0.03, "all methods but RPBE": {"on_each_member's_sign": {"agree": 5, "disagree": 0}, "on_each_pair's_order": {"agree": 10, "disagree": 0}}, "all methods": {"on_each_member's_sign": {"agree": 5, "disagree": 0}, "on_each_pair's_order": {"agree": 9, "disagree": 1}}, "HSE06-D3(BJ) against r²SCAN+rVV10": {"on_each_member's_sign": {"agree": 5, "disagree": 0}, "on_each_pair's_order": {"agree": 10, "disagree": 0}, "mean_difference": -0.086, "mean_absolute_difference_as_percent_of_the_mean_size": 4.5, "mean_absolute_difference_in_changes_between_members_as_percent_of_their_mean_size": 17.1}, "rev-vdW-DF2 against r²SCAN+rVV10": {"on_each_member's_sign": {"agree": 5, "disagree": 0}, "on_each_pair's_order": {"agree": 10, "disagree": 0}, "mean_difference": -0.412, "mean_absolute_difference_as_percent_of_the_mean_size": 11.1, "mean_absolute_difference_in_changes_between_members_as_percent_of_their_mean_size": 28.3}, "ωB97M-V against r²SCAN+rVV10": {"on_each_member's_sign": {"agree": 5, "disagree": 0}, "on_each_pair's_order": {"agree": 10, "disagree": 0}, "mean_difference": 0.15, "mean_absolute_difference_as_percent_of_the_mean_size": 2.7, "mean_absolute_difference_in_changes_between_members_as_percent_of_their_mean_size": 3.4}, "RPBE against r²SCAN+rVV10": {"on_each_member's_sign": {"agree": 5, "disagree": 0}, "on_each_pair's_order": {"agree": 9, "disagree": 1}, "mean_difference": -1.59, "mean_absolute_difference_as_percent_of_the_mean_size": 29.2, "mean_absolute_difference_in_changes_between_members_as_percent_of_their_mean_size": 46.5}}}]}